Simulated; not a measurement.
{"formula": "Li2AgGe", "space_group": "R-3m", "property": "orbital make-up of the electronic states", "method": {"name": "r²SCAN, with Löwdin's projections of the states", "program": "our DFT code", "known_error": "In our tests on 61 crystals, our DFT code and VASP agreed within 0.05 eV on a centre and 1 point on a share nine times in ten, but another choice of orbitals often changes a share by 10 to 60% of itself, and typically moves a centre by 0.1 eV, or by 0.3 for an early metal's d and 0.7 for a metal's p."}, "notes": ["Our DFT code projects the states on free atoms' orbitals, made orthogonal by Löwdin's method, and our own script averages over energy, so counts and shares are approximate.", "A shell's centre is the mean energy of the middle 80% of its filled states, over all its element's atoms, and its marks are the means around their 10% and 90% points. Its count includes its share of the bonds, so a formally empty shell has one too.", "Energies are from the Fermi level, and states are counted down to −12 eV, or −17 for Ge 4s and Ge 4p. A shell may have gaps between its marks, so its centre is a mean and needn't be a level. Weight in a distant band can pull a mark far out, and the centre too.", "Densities of states are of both spins, and are converged to about 5%, except beside narrow peaks and in dips. Those at the Fermi level are averaged over about 0.1 eV, so beside a steep edge they take in its tail.", "The rest of the states lies in shells that aren't named, such as most elements' outer s, or in no orbital, as between the atoms. Most metals' empty p shells aren't projected on, so their neighbours' counts and shares take in part of that weight."], "caution": "The crystal's structure or ground state is in some doubt; see the notes after the results.", "structure": {"cell": {"a": 4.444, "c": 42.676}, "sites": [["Li", "6c", 0, 0, 0.0927], ["Li", "6c", 0, 0, 0.1542], ["Li", "6c", 0, 0, 0.3421], ["Li", "6c", 0, 0, 0.4034], ["Ag", "6c", 0, 0, 0.2805], ["Ag", "6c", 0, 0, 0.4649], ["Ge", "6c", 0, 0, 0.0297], ["Ge", "6c", 0, 0, 0.2166]], "relaxed_in": "r²SCAN", "starting_structure": "a measured one from the Crystallography Open Database"}, "values": {"filled_shells": {"Ag 4d": {"electrons_per_atom": 9.8, "centre_eV": -5.22, "lower_mark_eV": -5.7, "upper_mark_eV": -4.3}, "Ge 4s": {"electrons_per_atom": 1.5, "centre_eV": -8.57, "lower_mark_eV": -10.3, "upper_mark_eV": -3.2}, "Ge 4p": {"electrons_per_atom": 3.7, "centre_eV": -2.58, "lower_mark_eV": -5.5, "upper_mark_eV": -0.6}}, "states_at_the_fermi_level_per_eV_per_atom": 0.14, "mean_states_per_eV_per_atom_in_ranges_from_the_fermi_level": {"−1.5 to 0 eV": 0.29, "−0.3 to 0 eV": 0.16, "0 to 0.3 eV": 0.14, "0 to 1.5 eV": 0.14}, "shares_at_the_fermi_level_percent": {"Ge 4p": 69, "Ag 4d": 8, "Ge 4s": 3, "the rest": 20}, "states_at_the_fermi_level_per_eV_per_atom_of_its_element": {"Ag 4d": 0.043, "Ge 4s": 0.018, "Ge 4p": 0.39}}, "ground_state": {"method": "r²SCAN", "program": "our DFT code", "energy_above_hull_meV_per_atom": 0, "magnetic_order": "none"}, "notes_on_the_results": {"notes": ["Within 1.5 eV of the Fermi level the density of states, per eV and atom and averaged over about 0.1 eV, is highest (0.39) at −1.10 eV. It stays above half of that from −2.88 to −0.33 eV, which reaches beyond those 1.5 eV. Within 1.5 eV of the Fermi level it is lowest (0.077) at the upper end of that range.", "The remaining notes are on the crystal's structure and ground state.", "Only estimates put some other structures of this formula higher, so one may still be lower. They rest partly on a stored DFT result in our DFT code's r²SCAN+rVV10, shifted by a fit to the scale of our DFT code's r²SCAN, and partly on a structure that a learned potential relaxed, and DFT didn't."]}, "run_times": {"this_property": ["Our DFT code, r²SCAN single point with density of states (16 atoms, 9×9×9 k-mesh, 17×17×17 k-mesh for the density of states): 53 s on 16 vCPUs (AMD EPYC)."]}}